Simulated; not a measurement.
{"formula": "K3In(IO3)6", "space_group": "P-1", "property": "orbital make-up of the electronic states", "method": {"name": "r²SCAN, with Löwdin's projections of the states", "program": "our DFT code", "known_error": "In our tests on 61 crystals, our DFT code and VASP agreed within 0.05 eV on a centre and 1 point on a share nine times in ten, but another choice of orbitals often changes a share by 10 to 60% of itself, and typically moves a centre by 0.1 eV, or by 0.3 for an early metal's d and 0.7 for a metal's p."}, "notes": ["Our DFT code projects the states on free atoms' orbitals, made orthogonal by Löwdin's method, and our own script averages over energy, so counts and shares are approximate.", "A shell's centre is the mean energy of the middle 80% of its filled states, over all its element's atoms, and its marks are the means around their 10% and 90% points. Its count includes its share of the bonds, so a formally empty shell has one too.", "What a shell has below the lowest energy that is counted, as in the 2s bands of N, O and F, is left out, so its count can be short.", "Energies are from the valence-band top, and states are counted down to −12 eV, or −17 for K 3p and In 5s. A shell may have gaps between its marks, so its centre is a mean and needn't be a level. Weight in a distant band can pull a mark far out, and the centre too.", "The shares of the highest filled and the lowest empty state are means over any states that are degenerate with them. Those within 0.3 eV can differ, since a flatter band nearby can outweigh that state.", "The rest of the states lies in shells that aren't named, such as most elements' outer s, or in no orbital, as between the atoms. Most metals' empty p shells aren't projected on, so their neighbours' counts and shares take in part of that weight.", "These states are calculated without spin–orbit coupling, which would split I 5p and In 5p.", "The remaining notes are on the crystal's structure and ground state.", "The gap in r²SCAN is typically 20 to 30% too narrow, by our tests."], "structure": {"cell": {"a": 6.938, "b": 7.066, "c": 10.648, "alpha": 98, "beta": 108.84, "gamma": 102.73}, "sites": [["K", "1a", 0, 0, 0], ["K", "2i", 0.3717, 0.0371, 0.7919], ["In", "1g", 0, 0.5, 0.5], ["I", "2i", 0.1382, 0.5592, 0.8798], ["I", "2i", 0.2171, 0.9673, 0.3977], ["I", "2i", 0.4386, 0.4652, 0.3056], ["O", "2i", 0.0049, 0.8559, 0.2347], ["O", "2i", 0.0555, 0.6159, 0.7097], ["O", "2i", 0.1109, 0.421, 0.0997], ["O", "2i", 0.115, 0.8189, 0.5043], ["O", "2i", 0.298, 0.807, 0.971], ["O", "2i", 0.312, 0.4639, 0.5408], ["O", "2i", 0.3893, 0.1968, 0.2637], ["O", "2i", 0.4133, 0.8473, 0.3765], ["O", "2i", 0.4418, 0.4625, 0.8144]], "relaxed_in": "r²SCAN", "starting_structure": "a measured one from the Crystallography Open Database"}, "values": {"filled_shells": {"K 3p": {"electrons_per_atom": 6.0, "centre_eV": -10.92, "lower_mark_eV": -11.2, "upper_mark_eV": -10.6}, "In 5s": {"electrons_per_atom": 0.5, "centre_eV": -5.5, "lower_mark_eV": -9.3, "upper_mark_eV": -2.4}, "In 5p": {"electrons_per_atom": 0.8, "centre_eV": -3.95, "lower_mark_eV": -8.2, "upper_mark_eV": -1.3}, "I 5p": {"electrons_per_atom": 2.2, "centre_eV": -4.9, "lower_mark_eV": -7.1, "upper_mark_eV": -2.2}, "O 2p": {"electrons_per_atom": 5.0, "centre_eV": -2.15, "lower_mark_eV": -5.5, "upper_mark_eV": -0.6}}, "shares_within_0.3_eV_of_the_valence_band_top_percent": {"O 2p": 79, "I 5p": 8, "the rest": 12}, "shares_within_0.3_eV_of_the_conduction_band_bottom_percent": {"I 5p": 43, "O 2p": 24, "In 5s": 14, "In 5p": 1, "the rest": 18}, "shares_of_the_highest_filled_state_percent": {"O 2p": 78, "I 5p": 10, "In 5s": 1, "the rest": 11}, "shares_of_the_lowest_empty_state_percent": {"I 5p": 43, "O 2p": 23, "In 5s": 15, "In 5p": 1, "the rest": 18}}, "ground_state": {"method": "r²SCAN", "program": "our DFT code", "energy_above_hull_meV_per_atom": 0, "magnetic_order": "none"}, "notes_on_the_results": {"notes": ["The highest energy at which K 3p holds most of the states is −10.62 eV, with no empty range between that and the next filled states."]}, "run_times": {"this_property": ["Our DFT code, r²SCAN single point with density of states (28 atoms, 48 k-points, 486-point k-mesh for the density of states): 1.7 min on 16 vCPUs (AMD EPYC)."]}}